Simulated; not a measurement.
{"conductor": "RuAl (CsCl type)", "boundary": "Σ51 (551)[1-10] symmetric tilt boundary", "disorientation_deg": 16.1, "series": ["The resistance of grain boundaries in RuAl (CsCl type): symmetric tilt about [1-10]", "The resistance of the Σ51 (551)[1-10] symmetric tilt boundary in cubic conductors"], "method": "Landauer transmission at zero bias between two semi-infinite perfect crystals, from plane-wave PAW DFT in our DFT code, in r²SCAN, PBEsol and LAK (the meta-GGA of Lebeda, Aschebrock and Kümmel), all on one structure. The junction's potential comes from a slab of 263 atoms, with about 15 Å or more of each crystal, k-points that span 57 Å or more, Fermi–Dirac occupations at 300 K and no search for lower electronic states. Each crystal's potential comes from a bulk run of its own. The plane waves fade out smoothly around 450 eV in r²SCAN, 360 eV in PBEsol and 570 eV in LAK. The conductance per area, G, is averaged over the electrons' energies at 300 K, with the atoms at rest, and is summed over 318 inequivalent k-points in r²SCAN, which the program refined. With G₁ and G₂ the perfect crystals' ballistic conductances, the specific resistance is 1/G − (1/G₁ + 1/G₂)/2, a formula that takes the arriving electrons' directions to be randomised. 1 fΩ m² is 10⁻¹⁵ Ω m². In r²SCAN, PBEsol and LAK we left out the program's second self-consistent run, at 300 K and on refined k-points.", "structure_found_by": "The clean boundary is flat, ordered and at 0 K. 715 trials on interatomic potentials, ranked by the learned potential PET-MAD, proposed its forms, at the crystal's own composition. r²SCAN relaxed the best in a periodic bicrystal, whose boundaries are about 13 Å apart, and this is the lowest that ended soundly, or the simplest that ties with it. It was then set between two perfect crystals at r²SCAN's lattice, which were held at the offset of that bicrystal's grains, and r²SCAN relaxed the 25 Å between them again, in a slab with about 7 Å or more of each.", "tests": "On 15 ordered grain boundaries in 11 conductors, 25 Å of each crystal in the slab changed the resistance by at most 0.5%. Relaxing a region about 10 Å thicker around each of those boundaries changed its resistance by at most 2%. As a second code, SIESTA with TBtrans repeated 200 of our smaller ordered boundaries in PBEsol, on the same structures and by the same formula. Of those, 95 had a guest, and 183 were drawn at random. It gave no result on 2 more. Our DFT code's whole resistance differed from SIESTA's by a median 1.3%, and by at most 20%.", "lab_check": "We found no usable measurement of the resistance of a boundary or fault in such a compound. On elemental metals' clean boundaries this method missed its lab check, as in earlier studies, since real polycrystals resisted up to several times as much.", "results": {"r²SCAN": {"specific_resistance_fOhm_m2": 0.516, "conductance_per_fOhm_m2": 0.8026, "perfect_crystal's_ballistic_conductance_per_fOhm_m2": 1.37, "percent_of_channels_reflected": 41.4, "program's_estimate_of_the_k_sum's_error_in_the_conductance_percent": 0.8}, "PBEsol": {"specific_resistance_fOhm_m2": 0.496, "conductance_per_fOhm_m2": 0.8158, "perfect_crystal's_ballistic_conductance_per_fOhm_m2": 1.37, "percent_of_channels_reflected": 40.5, "program's_estimate_of_the_k_sum's_error_in_the_conductance_percent": 0.8}, "LAK": {"specific_resistance_fOhm_m2": 0.543, "conductance_per_fOhm_m2": 0.7843, "perfect_crystal's_ballistic_conductance_per_fOhm_m2": 1.37, "percent_of_channels_reflected": 42.6, "change_in_the_resistance_on_every_other_k_point_percent": 0.5}}, "range_across_methods_as_percent_of_their_mean": 9.1, "resistivity_that_one_such_boundary_across_a_line_every_10_nm_would_add_uOhm_cm": {"r²SCAN": 5.16, "PBEsol": 4.96, "LAK": 5.43}, "copper_calculated_likewise": {"boundary": "Σ5 (210)[001] symmetric tilt boundary", "specific_resistance_fOhm_m2": {"r²SCAN": 0.142, "PBEsol": 0.14, "LAK": 0.146}, "this_boundary's_over_that": {"r²SCAN": 3.6, "PBEsol": 3.5, "LAK": 3.7}}, "the_boundary": {"about": "In r²SCAN, for the clean boundary in the periodic bicrystal. A bond joins unlike atoms within 3.23 Å. An atom is disturbed if its neighbours lie, as a root mean square, over a tenth of the shortest bond from their places in either grain. The grains are distorted even in their middles, so the bicrystal's two boundaries interact. ", "lattice_constants_A": [2.983, 2.983, 2.983], "energy_J_m2": 1.677, "excess_volume_A3_per_A2": 0.28, "repeat's_area_A2": 63.5, "the_boundary's_plane_is": "a mirror", "disturbed_atoms_per_nm2": 29.9, "net_bonds_missing_per_nm2": 9.4, "shortest_distances_A": {"bicrystal": {"Al–Al": 2.7, "Al–Ru": 2.37, "Ru–Ru": 2.29}, "bulk": {"Al–Al": 2.98, "Al–Ru": 2.58, "Ru–Ru": 2.98}}}, "its_electrons": {"method": "r²SCAN", "percent_reflected_at_0.15_eV_below_the_Fermi_level_at_it_and_0.15_eV_above": [41, 41, 41], "least_and_most_Bader_charge_e": {"between_the_crystals": {"Al": [1.69, 2.13], "Ru": [-2.56, -1.36]}, "in_the_lower_crystal": {"Al": 2.11, "Ru": -2.13}}}, "structure": {"repeat_in_the_plane_A": [[4.2186, 0.0, 0.0], [2.1093, 15.0636, 0.0]], "lower_crystal": {"fills_the_heights_below_A": 0.245, "vectors_A": [[4.2186, 0.0, 0.0], [-2.1093, 15.0636, 0.0], [0.0, -2.9536, 0.4177]], "atoms_A": [["Ru", 2.109, 0.0, 6.406], ["Al", 2.109, -1.181, 8.704]]}, "atoms_between_A": [["Al", 4.219, 12.705, 0.347], ["Ru", 2.109, 11.222, 0.555], ["Al", 4.219, 9.74, 0.77], ["Ru", 2.109, 8.262, 0.98], ["Al", 4.219, 6.779, 1.187], ["Ru", 2.109, 5.31, 1.403], ["Al", 4.219, 3.836, 1.605], ["Ru", 2.109, 2.368, 1.816], ["Al", 4.219, 0.896, 2.022], ["Ru", 4.219, 14.485, 2.227], ["Al", 2.109, 13.008, 2.428], ["Ru", 4.219, 11.524, 2.633], ["Al", 2.109, 10.037, 2.851], ["Ru", 4.219, 8.546, 3.066], ["Al", 2.109, 7.063, 3.286], ["Ru", 4.219, 5.592, 3.497], ["Al", 2.109, 4.121, 3.717], ["Ru", 4.219, 2.667, 3.916], ["Al", 2.109, 1.208, 4.116], ["Ru", 2.109, 14.792, 4.312], ["Al", 4.219, 13.317, 4.51], ["Ru", 2.109, 11.83, 4.705], ["Al", 4.219, 10.346, 4.901], ["Ru", 2.109, 8.833, 5.139], ["Al", 4.219, 7.325, 5.374], ["Ru", 2.109, 5.869, 5.605], ["Al", 4.219, 4.403, 5.832], ["Ru", 2.109, 2.96, 6.053], ["Al", 4.219, 1.51, 6.216], ["Ru", 2.109, 0.047, 6.401], ["Al", 2.109, 13.635, 6.581], ["Ru", 4.219, 12.132, 6.774], ["Al", 2.109, 10.636, 6.962], ["Ru", 4.219, 9.135, 7.147], ["Al", 2.109, 7.598, 7.463], ["Ru", 4.219, 6.132, 7.719], ["Al", 2.109, 4.685, 7.994], ["Ru", 4.219, 3.233, 8.204], ["Al", 2.109, 1.826, 8.394], ["Ru", 4.219, 0.36, 8.508], ["Al", 4.219, 13.968, 8.634], ["Ru", 2.109, 12.429, 8.809], ["Al", 4.219, 10.889, 9.013], ["Ru", 2.109, 9.43, 9.211], ["Al", 4.219, 7.979, 9.361], ["Ru", 2.109, 6.406, 9.928], ["Al", 4.219, 4.879, 10.109], ["Ru", 2.109, 3.566, 10.499], ["Al", 4.219, 2.11, 10.601], ["Ru", 2.109, 0.646, 10.656], ["Al", 2.109, 14.242, 10.705], ["Ru", 4.219, 12.714, 10.776], ["Al", 2.109, 11.169, 11.006], ["Ru", 4.219, 9.614, 11.305], ["Al", 2.109, 8.323, 11.466], ["Ru", 4.219, 6.829, 11.665], ["Al", 2.109, 5.27, 12.812], ["Al", 2.109, 2.277, 12.812], ["Al", 4.219, 14.364, 12.812], ["Al", 4.219, 11.496, 12.812], ["Ru", 4.219, 3.839, 12.812], ["Ru", 4.219, 0.786, 12.812], ["Ru", 2.109, 12.915, 12.812], ["Ru", 4.219, 6.829, 13.96], ["Al", 2.109, 8.323, 14.159], ["Ru", 4.219, 9.614, 14.319], ["Al", 2.109, 11.169, 14.618], ["Ru", 4.219, 12.714, 14.849], ["Al", 2.109, 14.242, 14.92], ["Ru", 2.109, 0.646, 14.969], ["Al", 4.219, 2.11, 15.024], ["Ru", 2.109, 3.566, 15.126], ["Al", 4.219, 4.879, 15.516], ["Ru", 2.109, 6.406, 15.697], ["Al", 4.219, 7.979, 16.264], ["Ru", 2.109, 9.43, 16.414], ["Al", 4.219, 10.889, 16.612], ["Ru", 2.109, 12.429, 16.816], ["Al", 4.219, 13.968, 16.991], ["Ru", 4.219, 0.36, 17.117], ["Al", 2.109, 1.826, 17.231], ["Ru", 4.219, 3.233, 17.421], ["Al", 2.109, 4.685, 17.631], ["Ru", 4.219, 6.132, 17.906], ["Al", 2.109, 7.598, 18.162], ["Ru", 4.219, 9.135, 18.478], ["Al", 2.109, 10.636, 18.663], ["Ru", 4.219, 12.132, 18.851], ["Al", 2.109, 13.635, 19.044], ["Ru", 2.109, 0.047, 19.224], ["Al", 4.219, 1.51, 19.409], ["Ru", 2.109, 2.96, 19.572], ["Al", 4.219, 4.403, 19.793], ["Ru", 2.109, 5.869, 20.02], ["Al", 4.219, 7.325, 20.251], ["Ru", 2.109, 8.833, 20.486], ["Al", 4.219, 10.346, 20.724], ["Ru", 2.109, 11.83, 20.92], ["Al", 4.219, 13.317, 21.114], ["Ru", 2.109, 14.792, 21.313], ["Al", 2.109, 1.208, 21.509], ["Ru", 4.219, 2.667, 21.709], ["Al", 2.109, 4.121, 21.908], ["Ru", 4.219, 5.592, 22.128], ["Al", 2.109, 7.063, 22.339], ["Ru", 4.219, 8.546, 22.559], ["Al", 2.109, 10.037, 22.774], ["Ru", 4.219, 11.524, 22.992], ["Al", 2.109, 13.008, 23.197], ["Ru", 4.219, 14.485, 23.398], ["Al", 4.219, 0.896, 23.603], ["Ru", 2.109, 2.368, 23.809], ["Al", 4.219, 3.836, 24.02], ["Ru", 2.109, 5.31, 24.222], ["Al", 4.219, 6.779, 24.438], ["Ru", 2.109, 8.262, 24.645], ["Al", 4.219, 9.74, 24.855], ["Ru", 2.109, 11.222, 25.07], ["Al", 4.219, 12.705, 25.277]], "upper_crystal": {"fills_the_heights_above_A": 25.38, "vectors_A": [[-4.2186, 0.0, 0.0], [2.1093, -15.0636, 0.0], [0.0, 2.9536, 0.4177]], "atoms_A": [["Ru", 2.109, 0.0, 19.219], ["Al", 2.109, 1.181, 21.516]]}}, "run_times": ["r²SCAN relaxation between two leads, in our DFT code (187 atoms): 146 s on 32 vCPUs (AMD EPYC).", "r²SCAN transmission in our DFT code (263 atoms): 4,310 s on 32 vCPUs (AMD EPYC).", "PBEsol transmission in our DFT code (263 atoms): 4,484 s on 32 vCPUs (AMD EPYC).", "LAK transmission in our DFT code, in which at least one calculation stopped for want of memory (263 atoms): 363 s on 32 vCPUs (AMD EPYC).", "LAK transmission in our DFT code (263 atoms): 180 s on one H100."]}